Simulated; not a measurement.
{"step": "SiClOH* → OH* + SiCl*", "face": "Mo₅Si₃(110)", "about": "Part of a network of reactions for the thermal atomic layer deposition of Mo5Si3 on itself. The slab was cut from the crystal at rev-vdW-DF2's lattice (a = 9.661, c = 4.905 Å), and is 6.8 Å thick, with its lowest 39% of atoms held and Si outermost. In rev-vdW-DF2 it had the lowest surface energy of 18 endings of 3 low-index faces that aren't polar, each in its smallest cell, at chemical potentials midway between those of the film's equilibria with its two neighbouring solids. In rev-vdW-DF2's tests of this slab with Cl, CO and an adatom, a finer k-mesh than the energies' moved an energy of adsorption by up to 0.01 eV (0.7%), a wider cell (where the site was the same) by 0.010 eV (0.5%), and more held layers by 0.11 eV (5.8%), where the percentages are of those energies' mean size.", "method": "Plane-wave PAW DFT in our DFT code. rev-vdW-DF2 made the structures and vibrations, from starts that learned potentials proposed, and r²SCAN+rVV10, optB88-vdW and RPBE are single points on those structures. optB88-vdW is close kin to rev-vdW-DF2, so their agreement shows little, and RPBE has no dispersion, so it binds large fragments too weakly. A star marks what is adsorbed. Each fragment is alone in its cell on a clean face, where a film that grows is crowded and rough. Energies are electronic, with no zero-point energy unless they say so. The slab is Mo30Si24, with its lowest 21 atoms held, in a cell of 1.01 nm² by 22.5 Å, with a dipole correction. Its k-mesh is 2×2 shifted for structures and 3×3 for energies, which are extrapolated from a Gaussian smearing of 0.2 eV. Each energy had a search for lower electronic states. rev-vdW-DF2's also tested for a magnet, and the other methods have spin only where it found one. Wavenumbers are with the slab held still, so by the reduced mass the stretch of a bond to one of its atoms is too low, by up to about half where that atom is much the lighter. Reactants and products are each at their lowest found, and apart, from runs that aren't among those timed here. Atoms count as bonded within 1.22 times the sum of their covalent radii plus 0.1 Å, and hollows of different stacking aren't told apart.", "search": "The learned potential PET-MAD began 18 scans and 40 guesses with the bonds half made, and refined the lowest, which it also tried at 24 other places. Another learned potential climbed from 32 copies of the lowest tops. DFT tried 4 of the lowest paths, and a lower one may exist. Moves between sites and conformers are taken to be faster than the step. One calculator jumped between all these structures, which is the likely cause of any warning on its trajectory's energy.", "known_errors": ["Against 15 barriers of small molecules on Ru, Rh, Ir and NiAl, derived from measurements (three are those of functionals that match molecular beams, one of them RPBE), the mean absolute error was 0.41 eV (46% of the mean size) in rev-vdW-DF2, 0.50 (55%) in r²SCAN+rVV10, 0.35 (39%) in optB88-vdW and 0.16 (18%) in RPBE. On average rev-vdW-DF2 put the 7 from the gas 0.56 eV (77%) too low, the 5 splittings on the surface 0.29 eV (31%) too low and the 3 recombinations 0.28 eV (22%) too high. In rev-vdW-DF2, 29 differences between them of over 0.2 eV (0.87 on average) were 58% off, and 86% had the right sign. So rev-vdW-DF2 missed our pass mark (0.2 eV and 25%, with differences under 50% off and 85% right in sign). RPBE met it. Trends between faces are barely tested. No measured case had a halogen, a precursor or a large ligand, or was on Mo or a silicide.", "A random 162 steps were searched again on PET-MAD alone, about three times as hard and from another seed. In rev-vdW-DF2 its top was over 0.1 eV lower (about 14% of a typical barrier) in 24, and that much higher in 11. Only 10 of the lower ones were converged saddles that lead to the products, and those were at most 0.5 eV lower.", "As a test of the program alone, VASP made r²SCAN+rVV10 single points on the same structures for 1099 steps of smaller fragments without spin. Its barriers differed from our DFT code's by a mean 0.004 eV (0.6% of their mean size), and by at most 0.03."], "outcome": "The top is a saddle that was converged on DFT's forces, with a negative curvature along its mode. DFT relaxations from its two sides gave the structures before and after it. Those could stop at 0.05 eV/Å, so either may be a shelf and no true minimum.", "top_above_the_reactants_eV": {"rev-vdW-DF2": 0.91, "r²SCAN+rVV10": 0.97, "optB88-vdW": 0.94, "RPBE": 1.0, "range": "0.09 eV, 9% of their mean size (0.06 eV without RPBE)"}, "reaction_energy_eV": {"rev-vdW-DF2": 0.19, "r²SCAN+rVV10": 0.17, "optB88-vdW": 0.21, "RPBE": 0.27, "range": "0.10 eV, 48% of their mean size (0.04 eV without RPBE)", "signs": "agree"}, "rates": {"about": "By transition-state theory, at kT/h over the highest in free energy of the top and the two sides, with no tunnelling, diffusion or count of equivalent paths. Where two fragments meet, a constant is per site, and is to be multiplied by both coverages. The adsorbate's atoms vibrate harmonically on a rigid slab, with imaginary modes and those under 50 cm⁻¹ raised to that, which understates the entropy of what is loosely bound.", "°C": [200, 300, 400], "forward": {"rev-vdW-DF2_zero_point_change_to_the_top_eV": -0.03, "rev-vdW-DF2_prefactor_over_the_top_at_300_°C_per_s": "3.4e+12", "log10_rate_constant_per_s": {"rev-vdW-DF2": [3.1, 4.7, 5.9], "r²SCAN+rVV10": [2.5, 4.3, 5.5], "optB88-vdW": [2.8, 4.5, 5.7], "RPBE": [2.1, 3.9, 5.2], "range": [1.0, 0.8, 0.7], "range_without_RPBE": [0.6, 0.4, 0.4]}}, "backward": {"rev-vdW-DF2_zero_point_change_to_the_top_eV": -0.04, "rev-vdW-DF2_prefactor_over_the_top_at_300_°C_per_s": "1.2e+13", "log10_rate_constant_per_s": {"rev-vdW-DF2": [5.7, 7.0, 8.0], "r²SCAN+rVV10": [5.0, 6.4, 7.5], "optB88-vdW": [5.6, 7.0, 7.9], "RPBE": [5.7, 7.0, 7.9], "range": [0.7, 0.6, 0.5], "range_without_RPBE": [0.7, 0.6, 0.5]}}}, "in_rev-vdW-DF2": {"apart": {"SiClOH*": "Si to 2 Mo", "OH*": "O to 2 Mo", "SiCl*": "Si to 2 Mo and 1 Si"}, "along_the_path": {"before": {"eV_against_the_top_on_the_structures_mesh": -0.6, "parting_O1–Si3_Å": 1.79, "bonded": "O to 1 Si; Si to 2 Mo and 1 Si"}, "top": {"eV_against_the_top_on_the_structures_mesh": 0.0, "parting_O1–Si3_Å": 3.18, "bonded": "O to 1 Si; Si to 2 Mo and 1 Si"}, "after": {"eV_against_the_top_on_the_structures_mesh": -0.44, "parting_O1–Si3_Å": 4.52, "bonded": "O to 2 Mo and 1 Si; Si to 2 Mo and 1 Si"}}, "at_the_top": {"bonds_to_the_slab_Å": {"O1–Si(s)": [1.71], "Si3–Mo(s)": [2.4, 2.4], "Si3–Si(s)": [2.69]}, "own_bonds_Å": {"O1–H2": 0.98, "Si3–Cl4": 2.06}, "bader_charge_e": -0.87, "bader_charges_e": {"O1": -1.38, "H2": 0.55, "Si3": 0.69, "Cl4": -0.73}, "work_function_eV": {"clean": 4.92, "with_it": 4.92}, "d_band_centre_of_the_bonded_atoms_when_clean_eV": -0.32, "largest_move_of_a_slab_atom_Å": 0.16, "wavenumbers_cm-1": "73i 35 64 134 146 203 221 269 565 582 825 3596", "structure_Å": "O1 0.00 0.00 0.91; H2 -0.21 -0.87 1.29; Si3 -2.40 2.09 0.94; Cl4 -2.95 2.61 2.85; Si(s) -0.19 0.05 -0.79; Si(s) -3.84 3.42 -0.91; Mo(s) -1.04 2.80 -0.92; Mo(s) -3.02 0.67 -0.91"}}, "run_times": ["a search for a fragment's poses with the learned potential PET-MAD (58 atoms): 450 s on 16 vCPUs (Intel Xeon).", "a search for a step's saddles with the learned potential PET-MAD (58 atoms): 445 s on 16 vCPUs (Intel Xeon).", "rev-vdW-DF2 search for a saddle and its ends in our DFT code, with the learned potential PET-MAD choosing the steps, 2 runs (58 atoms): 341 to 663 s each on 16 vCPUs (Intel Xeon).", "rev-vdW-DF2 relaxation of a slab in our DFT code (54 atoms): 20 s on 16 vCPUs (AMD EPYC).", "rev-vdW-DF2 single point on a slab in our DFT code, with a search for lower electronic states, 3 runs (54 to 58 atoms): 14 to 208 s each on 16 vCPUs (AMD EPYC, Intel Xeon).", "r²SCAN+rVV10 single point on a slab in our DFT code, with a search for lower electronic states, 2 runs (54 to 58 atoms): 93 to 105 s each on 16 vCPUs (AMD EPYC, Intel Xeon).", "optB88-vdW single point on a slab in our DFT code, with a search for lower electronic states, 2 runs (54 to 58 atoms): 19 to 30 s each on 16 vCPUs (AMD EPYC).", "RPBE single point on a slab in our DFT code, with a search for lower electronic states, 2 runs (54 to 58 atoms): 16 to 49 s each on 16 vCPUs (AMD EPYC, Intel Xeon).", "searches for saddles and their ends with a learned potential, and not DFT (58 atoms): 28 s on one shared H100.", "rev-vdW-DF2 force constants of an adsorbate by finite differences in our DFT code (58 atoms): 599 s on 16 vCPUs (Intel Xeon)."]}